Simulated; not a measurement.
{"formula": "RbZnVCl6", "space_group": "C2", "property": "relaxed structure and formation energy", "method": {"name": "r²SCAN+U+rVV10 (U = 1 eV on V)", "program": "dft", "known_error": "On oxides and halides with a U in our tests, it missed measured formation enthalpies by 0.03 eV per atom and volumes by 2% on average. Its competing phases and elements may have used any of our builds. Put on one zero, their energies agreed within 0.13 meV per atom in nine of ten, but about one magnetic run in fifty ended in another state."}, "notes": ["A learned potential took the relaxation's first steps, and DFT finished it. No distortion of lower symmetry was looked for, except any that an order of spins or orbitals brings, so the crystal may be unstable against one.", "The hull is built from a list of measured and predicted phases of these elements, in the same method. Most of those were relaxed by a learned potential and then loosely by DFT, which in a few left the potential's cell as it was.", "The energies of the metals with a U, and of O₂, F₂ and Cl₂, each have a shift that is fitted to measured formation enthalpies.", "A label such as Cl1 counts that element's sites, in the structure's order.", "The formation energy is relative to bcc Rb, hcp Zn, V's fitted energy and Cl₂'s fitted energy.", "Our list of phases has no other structure of this formula, so none was compared.", "Its gap is called direct or indirect in the zone of the magnetic cell, which is twice as large as the crystal's primitive cell and folds its bands.", "In our tests on five chlorides and bromides, the gap in r²SCAN with a U was up to 1.5 eV too narrow.", "r²SCAN+U+rVV10 can choose the wrong magnetic order, or give one to a crystal that really has none.", "With a U, an order of the d orbitals can distort a crystal far more than it really does."], "caution": "Some of these results are doubtful; see the notes after them.", "structure": {"cell": {"a": 6.299, "b": 10.841, "c": 7.246, "beta": 90.65}, "sites": [["Rb", "2a", 0, 0, 0], ["Zn", "2b", 0, 0.3314, 0.5], ["V", "2b", 0, 0.6674, 0.5], ["Cl", "4c", 0.1245, 0.5019, 0.6931], ["Cl", "4c", 0.1793, 0.8114, 0.6918], ["Cl", "4c", 0.189, 0.181, 0.6889]], "relaxed_in": "r²SCAN+U+rVV10 (U = 1 eV on V)", "before_relaxation": {"source": "a calculated one from the Alexandria database", "space_group": "P312", "cell": {"a": 6.395, "c": 7.387}, "sites": [["Rb", "1a", 0, 0, 0], ["Zn", "1d", "1/3", "2/3", 0.5], ["V", "1f", "2/3", "1/3", 0.5], ["Cl", "6l", 0.3799, 0.011, 0.3129]]}}, "values": {"formation_energy_eV_per_atom": -1.617, "energy_above_hull_meV_per_atom": 34, "band_gap_eV": 1.6, "gap_is_direct": true, "least_direct_gap_eV": 1.6, "density_g_per_cm3": 2.78, "volume_Å3_per_atom": 27.49, "magnetic_order": "antiferromagnetic", "kind_of_order_is_decided_in_this_method": true, "net_moment_μB_per_formula_unit": 0.0, "dimensions_of_bonding": 3, "is_polar": true, "nearest_neighbours_Å": {"V–Cl": 2.37, "Zn–Cl": 2.43, "Rb–Cl": 3.23}, "neighbours": {"Rb": "6 Cl (4 at 3.23 and 2 at 3.24 Å) [RbCl₆ octahedron, angles 77 to 105°]", "Zn": "6 Cl (2 at 2.43, 2 at 2.44 and 2 at 2.47 Å) [ZnCl₆ octahedron, angles 82 to 97°]", "V": "6 Cl (2 at 2.37, 2 at 2.40 and 2 at 2.41 Å) [VCl₆ octahedron, angles 83 to 98°]", "Cl1": "1 V at 2.40 Å, 1 Zn at 2.44 Å (V–Cl–Zn 98°) and 1 Rb at 3.23 Å", "Cl2": "1 V at 2.37 Å, 1 Zn at 2.47 Å (V–Cl–Zn 97°) and 1 Rb at 3.24 Å", "Cl3": "1 V at 2.41 Å, 1 Zn at 2.43 Å (V–Cl–Zn 97°) and 1 Rb at 3.23 Å"}, "shortest_distances_of_other_pairs_Å": {"Zn–V": 3.62}, "lowest_mixture_of_other_formulas": [{"formula": "Rb3V2Cl9", "space_group": "P6_3/mmc", "share_of_atoms": 0.518, "formation_energy_eV_per_atom": -1.888, "structure_is_by_analogy": true}, {"formula": "ZnCl2", "space_group": "P4_2/nmc", "share_of_atoms": 0.333, "formation_energy_eV_per_atom": -1.349, "structure_is_from": "the Materials Project"}, {"formula": "VCl3", "space_group": "P-1", "share_of_atoms": 0.148, "formation_energy_eV_per_atom": -1.498, "structure_is_from": "the Materials Project"}], "energy_above_that_mixture_meV_per_atom": 34}, "notes_on_the_results": {"notes": ["The lowest orders that were compared lie within 1 meV per magnetic atom of each other, so in this method the crystal would order only below about 10 K, if at all, unless other pairs of spins couple more strongly.", "The crystal's relaxation began in space group P312 with 9 atoms in the primitive cell, and didn't keep that symmetry.", "Through its 6 Cl, Zn shares edges with 3 V. Through its 6 Cl, V shares edges with 3 Zn. That count leaves out Rb.", "Occupations of the d shells' natural orbitals, out of 1 for each spin, with U = 1 eV on V: V, majority 0.99 × 2, 0.30, 0.27, 0.14 and minority 0.23 × 2, 0.09, 0.07, 0.06.", "The electrons with a U may settle in several states, and this is the lowest that a search found in this cell. The orbitals with a U have less symmetry than the starting structure, and the atoms were free to follow."]}, "run_times": {"relaxation_and_ground_state": ["The learned potential PET-OMat, first guess at the structure, which DFT may not use (9 atoms): 12 s on 4 vCPUs (AMD EPYC).", "r²SCAN+U+rVV10 single point (9 atoms, 4×4×4 k-mesh, spin-polarised): 68 s on 4 vCPUs (Intel Xeon).", "r²SCAN+U+rVV10 search for the lowest filling of the orbitals, 3 runs (spin-polarised, light settings): from 56 s (18 atoms, 8 k-points) to 4.2 min (9 atoms, 12 k-points) on 4 vCPUs (Intel Xeon), summing to 7.5 min.", "r²SCAN+U+rVV10 single point, 13 runs: from 16 s (9 atoms, 24 k-points, light settings) to 58 s (9 atoms, 4×4×4 k-mesh, spin-polarised) on 4 vCPUs (Intel Xeon), summing to 7.4 min.", "r²SCAN+U+rVV10 single point, 4 runs (18 atoms, 12 k-points, spin-polarised, light settings): 7 to 16 s each on 16 vCPUs (Intel Xeon), summing to 39 s.", "r²SCAN+U+rVV10 relaxation, 6 runs (spin-polarised): from 19 s (9 atoms, 4×4×4 k-mesh, 6 steps) to 1.8 min (18 atoms, 90 k-points, 2 steps) on 16 vCPUs (Intel Xeon), summing to 4.1 min.", "r²SCAN+U+rVV10 single point with band energies, 2 runs (18 atoms, 90 k-points, spin-polarised): 46 s (bands at 38 k-points) and 65 s (bands at 91 k-points) on 16 vCPUs (Intel Xeon).", "Together these used 2.8 vCPU-hours."]}}